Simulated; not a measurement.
{"formula": "FeSb2F8", "space_group": "P-1", "property": "phonon spectrum", "method": {"name": "harmonic phonons by finite displacements in r²SCAN+U+rVV10", "program": "The DFT code for the forces and phonopy 4.13 for the interpolation, with our own scripts for the force constants and sums", "known_error": "In our tests of r²SCAN on magnetic insulators, mostly with a U, the highest optical frequency at Γ, without any longitudinal shift, was typically 1% from the measured one and at worst 35% (17 crystals), and the entropy, which lacks the spins' part, up to 22% too low (4)."}, "notes": ["The force constants are from frozen waves at 12 distinct wavevectors, on a superlattice that is at least 11 Å across.", "The LO–TO splitting is from Born charges and ε∞ found by perturbation theory with PBEsol+U, on the crystal as relaxed in PBEsol+U, with a U of 3.5 eV on Fe, so the longitudinal modes and the highest frequency are less sure than the rest.", "The optical frequencies at Γ are without the shift of the longitudinal modes.", "The sums over the modes are given whether or not the crystal survives to each temperature, and leave out anharmonicity, thermal expansion and the spins' part.", "An instability between the calculated wavevectors could be missed, as could a weak one to a uniform strain.", "The Debye temperature is that of a Debye spectrum with the same mean frequency, and can lie far from the usual one, which rests on the sound waves.", "The dispersion's lines are in the reciprocal axes of the conventional cell, and run from Γ up to the wave that doubles the primitive cell. A point with * is interpolated, which is least sure for the lowest branches, and can make a real mode imaginary. At ζ = 0 the longitudinal modes have their shift for that direction.", "Wavevectors q are in the reciprocal axes of the conventional cell.", "The values leave out spin–orbit coupling.", "The remaining notes are on the crystal's structure and ground state.", "In our tests on five chlorides and bromides, the gap in r²SCAN with a U was up to 1.5 eV too narrow. We have tested no fluoride, whose gap may be several eV too narrow.", "r²SCAN+U+rVV10 can choose the wrong magnetic order, or give one to a crystal that really has none.", "With a U, an order of the d orbitals can distort a crystal far more than it really does."], "caution": "Some of these results are doubtful; see the notes after them.", "structure": {"cell": {"a": 5.102, "b": 5.735, "c": 5.905, "alpha": 73.57, "beta": 74.88, "gamma": 77.75}, "sites": [["Fe", "1a", 0, 0, 0], ["Sb", "2i", 0.314, 0.34, 0.3344], ["F", "2i", 0.0926, 0.6309, 0.5861], ["F", "2i", 0.2233, 0.6396, 0.0537], ["F", "2i", 0.2405, 0.0575, 0.6688], ["F", "2i", 0.2762, 0.1209, 0.1432]], "relaxed_in": "r²SCAN+U+rVV10 (U = 2.5 eV on Fe)", "starting_structure": "a calculated one from the Alexandria database"}, "values": {"has_imaginary_modes": null, "highest_frequency_cm-1": 596, "optical_frequencies_at_gamma_cm-1": [74, 98, 102, 106, 111, 122, 122, 124, 141, 168, 189, 194, 212, 229, 232, 239, 248, 258, 268, 272, 283, 304, 342, 348, 428, 432, 457, 470, 529, 549], "highest_longitudinal_frequency_at_gamma_cm-1": 596, "frequencies_at_zone_boundary_cm-1": {"q = (1/2, 0, 0)": [21, 53, 60, 65, 76, 93, 98, 122, 127, 130, 138, 140, 174, 194, 195, 207, 211, 249, 256, 257, 269, 274, 290, 290, 301, 337, 345, 430, 435, 476, 485, 545, 582], "q = (1/2, 1/2, 1/2)": [41, 48, 80, 83, 84, 99, 104, 118, 120, 128, 136, 148, 158, 162, 171, 211, 229, 238, 239, 250, 254, 283, 290, 305, 307, 337, 344, 425, 460, 470, 497, 532, 569], "q = (0, 0, 1/2)": [44, 61, 68, 69, 88, 92, 107, 114, 116, 125, 132, 164, 167, 181, 189, 217, 225, 243, 247, 248, 259, 273, 292, 293, 337, 368, 394, 399, 449, 471, 508, 546, 554], "q = (0, 1/2, 0)": [44, 64, 72, 74, 83, 95, 104, 111, 123, 127, 143, 143, 169, 175, 196, 206, 221, 235, 247, 248, 270, 275, 287, 323, 336, 372, 385, 410, 428, 470, 507, 539, 556], "q = (0, 1/2, 1/2)": [51, 59, 62, 76, 87, 98, 108, 116, 119, 123, 130, 138, 159, 179, 186, 200, 226, 234, 239, 257, 270, 284, 285, 303, 312, 337, 350, 433, 458, 465, 500, 538, 558], "q = (1/2, 0, 1/2)": [52, 64, 74, 77, 89, 93, 106, 113, 118, 127, 147, 150, 168, 179, 194, 198, 224, 232, 238, 255, 271, 273, 284, 300, 343, 379, 390, 404, 427, 477, 489, 515, 585], "q = (1/2, 1/2, 0)": [58, 67, 72, 76, 83, 93, 105, 107, 118, 134, 147, 156, 163, 179, 184, 206, 221, 239, 241, 261, 271, 272, 286, 288, 341, 372, 382, 408, 436, 472, 494, 518, 582]}, "dispersion_cm-1": {"(ζ, 0, 0)": {"ζ = 0": [0, 0, 0, 74, 98, 102, 106, 111, 122, 124, 138, 147, 168, 191, 207, 212, 232, 233, 248, 253, 258, 268, 278, 299, 304, 342, 356, 432, 434, 469, 470, 549, 584], "ζ = 1/4": [30, 39, 49, 53, 90, 100, 101, 114, 125, 129, 132, 148, 179, 184, 201, 213, 214, 246, 254, 254, 265, 274, 277, 296, 302, 338, 350, 430, 435, 473, 480, 546, 586], "ζ = 1/2": [21, 53, 60, 65, 76, 93, 98, 122, 127, 130, 138, 140, 174, 194, 195, 207, 211, 249, 256, 257, 269, 274, 290, 290, 301, 337, 345, 430, 435, 476, 485, 545, 582]}, "(0, ζ, 0)": {"ζ = 0": [0, 0, 0, 74, 99, 102, 111, 113, 122, 124, 140, 145, 168, 193, 199, 212, 232, 239, 248, 253, 258, 268, 283, 304, 305, 342, 406, 431, 432, 470, 515, 549, 549], "ζ = 1/4*": [21, 37, 59, 82, 94, 102, 105, 108, 116, 121, 135, 152, 172, 186, 204, 209, 212, 234, 247, 253, 264, 277, 284, 314, 327, 339, 406, 423, 428, 470, 511, 538, 558], "ζ = 1/2": [44, 64, 72, 74, 83, 95, 104, 111, 123, 127, 143, 143, 169, 175, 196, 206, 221, 235, 247, 248, 270, 275, 287, 323, 336, 372, 385, 410, 428, 470, 507, 539, 556]}, "(0, 0, ζ)": {"ζ = 0": [0, 0, 0, 74, 98, 102, 111, 116, 122, 124, 140, 148, 168, 191, 199, 212, 231, 232, 248, 258, 261, 270, 280, 287, 304, 342, 418, 432, 434, 470, 521, 549, 553], "ζ = 1/4*": [28, 41, 63, 75, 88, 99, 109, 113, 119, 122, 136, 150, 174, 191, 194, 211, 220, 236, 246, 257, 258, 272, 287, 296, 322, 341, 408, 423, 441, 471, 515, 546, 555], "ζ = 1/2": [44, 61, 68, 69, 88, 92, 107, 114, 116, 125, 132, 164, 167, 181, 189, 217, 225, 243, 247, 248, 259, 273, 292, 293, 337, 368, 394, 399, 449, 471, 508, 546, 554]}}, "density_of_states": {"bin_width_cm-1": 40, "percent_of_modes": [2, 10, 14, 11, 8, 9, 12, 8, 5, 3, 5, 4, 3, 4, 2]}, "mean_frequency_cm-1": 242, "mean_frequency_by_element_cm-1": {"Fe": 209, "Sb": 159, "F": 267}, "debye_temperature_of_the_mean_frequency_K": 464, "widest_gap_cm-1": 0, "zero_point_energy_meV_per_atom": 45.0, "vibrational_free_energy_meV_per_atom": {"50 K": 44, "100 K": 41, "200 K": 26, "298 K": 1, "600 K": -115, "1000 K": -326}, "vibrational_entropy_J_per_K_mol_atoms": {"50 K": 3.1, "100 K": 9.1, "200 K": 20.0, "298 K": 28.2, "600 K": 44.3, "1000 K": 56.8}, "isochoric_heat_capacity_J_per_K_mol_atoms": {"50 K": 5.6, "100 K": 12.1, "200 K": 19.0, "298 K": 21.7, "600 K": 24.0, "1000 K": 24.6}, "isochoric_specific_heat_at_298_K_J_per_g_K": 0.529, "mean_on_site_force_constant_N_per_m": {"Fe": 177, "Sb": 300, "F": 104}, "rms_displacement_along_one_axis_at_298_K_Å": null, "rms_displacement_along_one_axis_at_0_K_Å": null, "rms_displacement_by_axis_at_298_K_Å": null}, "ground_state": {"method": "r²SCAN+U+rVV10", "program": "dft", "energy_above_hull_meV_per_atom": 24, "magnetic_order": "antiferromagnetic"}, "notes_on_the_results": {"notes": ["The zone's boundary is listed only where a wave doubles the cell. The softest mode there has 99% of its kinetic energy on F. F moves furthest.", "The spectrum has no gap wider than 6 cm⁻¹.", "A mode at Γ or on the zone's boundary is too soft, beside the calculation's noise, to be sure of its frequency or that it's real, so the displacements are unsettled and may be far off, and the sums at 50 to 200 K are less sure than the rest.", "The forces are those of its calculated antiferromagnetic order at 0 K.", "Its d or f orbitals are ordered, and how its modes split depends on which of their states the search found.", "The remaining notes are on the crystal's structure and ground state.", "The crystal's relaxation began in space group C2/m with 11 atoms in the primitive cell, and didn't keep that symmetry."]}, "run_times": {"this_property": ["r²SCAN+U+rVV10 single point, 231 runs (spin-polarised): from 26 s (22 atoms, 64 k-points) to 5.0 min (88 atoms, 16 k-points) on 16 vCPUs (Intel Xeon), summing to 7.0 h.", "PBEsol+U single point, 4 runs (22 atoms, spin-polarised): from 9 s (24 k-points, light settings) to 19 s (32 k-points) on 4 vCPUs (AMD EPYC), summing to 51 s.", "PBEsol+U search for the lowest filling of the orbitals, 2 runs (22 atoms, 12 k-points, spin-polarised, light settings): 11 to 46 s each on 4 vCPUs (AMD EPYC).", "PBEsol+U relaxation, 2 runs (22 atoms, spin-polarised): 33 s (32 k-points, 12 steps) and 34 s (144 k-points, 2 steps) on 16 vCPUs (AMD EPYC).", "PBEsol+U single point with band energies, 3 runs (22 atoms, 144 k-points, spin-polarised): from 18 s (bands at 30 k-points) to 44 s (bands at 131 k-points) on 16 vCPUs (AMD EPYC), summing to 86 s.", "PBEsol+U DFPT permittivity and Born charges with their ground state (22 atoms, 32 k-points, further k-points of its own for the field's response, spin-polarised): 87 s on 16 vCPUs (AMD EPYC).", "phonopy, phonon spectrum and thermal properties from given force constants (11 atoms): 5 s on 4 vCPUs (AMD EPYC).", "phonopy, phonon density of states from given force constants (11 atoms): 3 s on 4 vCPUs (AMD EPYC).", "phonopy, phonon dispersion from given force constants (11 atoms): 1 s on 4 vCPUs (AMD EPYC).", "Together these used 114 vCPU-hours."]}}